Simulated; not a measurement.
{"formula": "WTe2", "space_group": "P-6m2", "property": "infrared spectrum", "method": {"name": "r²SCAN+rVV10, from the harmonic vibrations at Γ and the Born charges, with the response to a field in r²SCAN", "program": "dft", "known_error": "In our tests of r²SCAN on 200 measured infrared and Raman lines of 41 crystals, half of the frequencies were within 1.6% and nine in ten within 7%, soft ones worst, but no intensity was compared with a measurement."}, "notes": ["By symmetry, the optical modes are 4A1′ + 4E″, seen in Raman spectra alone; 4A2″, seen in infrared spectra alone; and 4E′, seen in both Raman and infrared spectra.", "Only a few kinds of bond are examined in naming a mode's motion, so it may also stretch others.", "The lines are at their harmonic, transverse frequencies. Stability away from Γ wasn't calculated. Intensities are areas, averaged over directions and for a mole of the formula as it's written. A relative one has the largest as 100, and is null where symmetry forbids the line. Brackets give the direction of the field that is absorbed. Only the main shares of the kinetic energy are given.", "The values leave out spin–orbit coupling.", "The remaining notes are on the crystal's structure and ground state.", "Without spin–orbit coupling, a narrow gap in r²SCAN+rVV10 of a compound of Sb, Te, Hg or Tl can be too wide as well as too narrow.", "With spin–orbit coupling a gap in r²SCAN+rVV10 is usually too narrow, so it needn't be nearer the real one than the gap without."], "caution": "Some of these results are doubtful; see the notes after them.", "structure": {"cell": {"a": 3.538, "c": 22.061}, "sites": [["W", "1a", 0, 0, 0], ["W", "2h", "1/3", "2/3", 0.3222], ["Te", "2g", 0, 0, 0.2406], ["Te", "2g", 0, 0, 0.4038], ["Te", "2h", "1/3", "2/3", 0.0816]], "relaxed_in": "r²SCAN+rVV10", "starting_structure": "a calculated one from the Alexandria database"}, "values": {"infrared_active_lines": 8, "strongest_line_cm-1": 200, "its_intensity_km_per_mol": 92.1, "total_intensity_km_per_mol": 124, "highest_polar_longitudinal_frequency_cm-1": 247, "lines": [{"frequency_cm-1": 6, "symmetry": "E″", "relative_intensity": null, "raman_active": true, "kinetic_energy": "Te 58%, W 42%"}, {"frequency_cm-1": 19, "symmetry": "E′ (⊥ c)", "relative_intensity": 0, "raman_active": true, "kinetic_energy": "Te 58%, W 42%"}, {"frequency_cm-1": 25, "symmetry": "A1′", "relative_intensity": null, "raman_active": true, "kinetic_energy": "Te 58%, W 42%"}, {"frequency_cm-1": 28, "symmetry": "A2″ (∥ c)", "relative_intensity": 0, "raman_active": false, "kinetic_energy": "Te 58%, W 42%"}, {"frequency_cm-1": 123, "symmetry": "E″", "relative_intensity": null, "raman_active": true, "kinetic_energy": "Te 100%"}, {"frequency_cm-1": 124, "symmetry": "E′ (⊥ c)", "relative_intensity": 0, "raman_active": true, "kinetic_energy": "Te 100%"}, {"frequency_cm-1": 124, "symmetry": "E″", "relative_intensity": null, "raman_active": true, "kinetic_energy": "Te 100%"}, {"frequency_cm-1": 181, "symmetry": "A1′", "relative_intensity": null, "raman_active": true, "kinetic_energy": "Te 100%"}, {"frequency_cm-1": 181, "symmetry": "A2″ (∥ c)", "relative_intensity": 0, "raman_active": false, "kinetic_energy": "Te 100%"}, {"frequency_cm-1": 183, "symmetry": "A1′", "relative_intensity": null, "raman_active": true, "kinetic_energy": "Te 100%"}, {"frequency_cm-1": 200, "symmetry": "E′ (⊥ c)", "relative_intensity": 25, "raman_active": true, "kinetic_energy": "W 58%, Te 42%", "motion": "stretches W–Te"}, {"frequency_cm-1": 200, "symmetry": "E″", "relative_intensity": null, "raman_active": true, "kinetic_energy": "W 58%, Te 42%", "motion": "stretches W–Te"}, {"frequency_cm-1": 200, "symmetry": "E′ (⊥ c)", "relative_intensity": 100, "raman_active": true, "kinetic_energy": "W 58%, Te 42%", "motion": "stretches W–Te"}, {"frequency_cm-1": 245, "symmetry": "A2″ (∥ c)", "relative_intensity": 9, "raman_active": false, "kinetic_energy": "W 58%, Te 42%", "motion": "stretches W–Te"}, {"frequency_cm-1": 247, "symmetry": "A1′", "relative_intensity": null, "raman_active": true, "kinetic_energy": "W 58%, Te 42%", "motion": "stretches W–Te"}, {"frequency_cm-1": 247, "symmetry": "A2″ (∥ c)", "relative_intensity": 0, "raman_active": false, "kinetic_energy": "W 58%, Te 42%", "motion": "stretches W–Te"}]}, "ground_state": {"method": "r²SCAN+rVV10", "program": "dft", "energy_above_hull_meV_per_atom": 42, "magnetic_order": "none"}, "notes_on_the_results": {"notes": ["The Born charges, as means over directions and each element's atoms, are −1.99 for W and 1.00 for Te. A line's dipole needn't follow from the mean Born charges, since their principal values run from −2.53 to −0.95 for W and from 0.47 to 1.26 for Te.", "The lowest vibration at Γ, at 6 cm⁻¹, is too near zero to tell whether the crystal would distort.", "In this method a strain lowers the structure's energy, so it is mechanically unstable, and these values are for it undistorted.", "The remaining notes are on the crystal's structure and ground state.", "The crystal lies 42 meV per atom above another structure of this formula, one from the Materials Project in space group Pmn2_1."]}, "run_times": {"this_property": ["r²SCAN+rVV10 finite-difference Γ-point phonons with their ground state (9 atoms, 162 k-points): 2.4 min on 16 vCPUs (AMD EPYC).", "r²SCAN DFPT permittivity and Born charges with their ground state (9 atoms, 162 k-points, 1,936-point k-mesh for the field's response in a reduced basis): 6.2 min on 16 vCPUs (AMD EPYC).", "Together these used 2.3 vCPU-hours."]}}